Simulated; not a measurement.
{"formula": "Cs2TlMnBr6", "space_group": "Fm-3m", "property": "plasma frequency and Fermi velocity", "method": {"name": "r²SCAN+U+rVV10 (U = 1.7 eV on Mn)", "program": "The DFT code and BoltzTraP2 26.3.1", "known_error": "In our tests on 28 metals, its plasma frequencies missed the measured ones by 13% in the median and were mostly too high, most of all in the magnets Fe and FeSn, at 1.7 and 2.6 times the measured."}, "notes": ["BoltzTraP2 interpolated the bands from 224 irreducible k-points. The sums over the Fermi surface are at 300 K, without spin–orbit coupling, averaged over magnetic domains. The plasma frequency is Drude's, unscreened. All electrons are taken to have one mean free path λ, which isn't calculated. Correlations that make electrons heavier are left out.", "These figures depend on the U, and this method can leave a real Mott insulator metallic.", "These are the figures of the magnetic order that is given, and can change much with that order.", "The remaining notes are on the crystal's structure and ground state.", "r²SCAN+U+rVV10 can choose the wrong magnetic order, or give one to a crystal that really has none."], "caution": "The crystal's structure or ground state is in some doubt; see the notes after the results.", "structure": {"cell": {"a": 11.117}, "sites": [["Cs", "8c", 0.25, 0.25, 0.25], ["Tl", "4a", 0, 0, 0], ["Mn", "4b", 0.5, 0.5, 0.5], ["Br", "24e", 0.264, 0, 0]], "relaxed_in": "r²SCAN+U+rVV10 (U = 1.7 eV on Mn)", "starting_structure": "a calculated one from the Alexandria database"}, "values": {"plasma_frequency_eV": 1.5, "rms_fermi_velocity_1e5_m_per_s": 4.33, "resistivity_times_mean_free_path_1e-16_ohm_m2": 96.0}, "ground_state": {"method": "r²SCAN+U+rVV10", "program": "dft", "energy_above_hull_meV_per_atom": 35, "magnetic_order": "antiferromagnetic"}, "notes_on_the_results": {"notes": ["On their own k-mesh, these sums have 0.16 states per eV and atom at the Fermi level.", "The remaining notes are on the crystal's structure and ground state.", "In its magnetic order, a distortion strains the crystal by up to 0.2%, which is averaged out in the structure that is given.", "The crystal comes out as a metal with its U, which suits insulators: a U favours moments, and an order of charges or orbitals that would open a gap can be missed."]}, "run_times": {"this_property": ["r²SCAN+U+rVV10 single point with band energies, 7 runs (20 atoms, 216 k-points, spin-polarised): from 39 s (bands at 20 k-points) to 3.4 min (bands at 320 k-points) on 16 vCPUs, summing to 13 min.", "BoltzTraP2, band interpolation and Boltzmann transport, 4 runs (20 atoms, 4 bands): from 2 s (20 irreducible k-points) to 2 s (224 irreducible k-points) on 4 vCPUs (AMD EPYC), summing to 8 s.", "Together these used 3.5 vCPU-hours."]}}